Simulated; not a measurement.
{"formula": "Nb4SnB2P", "space_group": "P-6m2", "property": "Bader charges", "method": {"name": "r²SCAN, with Bader's analysis of the density", "program": "our DFT code", "known_error": "In our tests on over 100 crystals, our DFT code's and VASP's mean charges of an element differed by 0.01 e in the median, and by about 0.3 e at most, in perchlorates, where our DFT code's match a calculation with all the electrons."}, "notes": ["Sites are numbered by element in the order of the structure's list, and are given only where an element's atoms differ by 0.05 e or more.", "A Bader charge is not an oxidation state: in a salt it's usually smaller, and in an alloy it also counts how the atoms share the space.", "Our own script averages the atoms' charges, and gives any maximum of the density on a bond between two like atoms of a non-metal or metalloid to those atoms.", "Electrons between the atoms, as in an electride, count as an atom's unless the density has a maximum there.", "The values leave out spin–orbit coupling.", "The remaining notes are on the crystal's structure and ground state.", "r²SCAN puts grey tin, the reference for Sn, about 0.1 eV per atom too far below white tin, the metal (against the real difference in Mehl et al., arXiv:2010.07168). So a metal's formation energy can be about 0.1 eV too high for each Sn atom, as our fit to measured intermetallics also finds, with a wide scatter. That changes its energy above the hull only where elemental Sn is a competing phase."], "values": {"mean_charges_e": {"Nb": 1.26, "Sn": -0.63, "B": -1.59, "P": -1.23}, "charges_of_unlike_sites_e": {"Nb1": 1.4, "Nb2": 1.12}, "mean_basin_volumes_Å3": {"Nb": 13.6, "Sn": 24.5, "B": 12.6, "P": 18.3}}, "structure": {"cell": {"a": 3.326, "c": 12.785}, "sites": [["Nb", "2g", 0, 0, 0.368], ["Nb", "2h", "1/3", "2/3", 0.1767], ["Sn", "1a", 0, 0, 0], ["B", "2i", "2/3", "1/3", 0.2693], ["P", "1d", "1/3", "2/3", 0.5]], "relaxed_in": "r²SCAN", "starting_structure": "a calculated one from the Open Quantum Materials Database"}, "ground_state": {"method": "r²SCAN", "program": "our DFT code", "energy_above_hull_meV_per_atom": 59, "magnetic_order": "none"}, "run_times": {"this_property": ["Our DFT code, r²SCAN single point with Bader charges (8 atoms, 900 k-points): 24 s on 4 vCPUs (AMD EPYC)."]}}